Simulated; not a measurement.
{"formula": "WPd12", "space_group": "Im-3", "property": "plasma frequency and Fermi velocity", "method": {"name": "r²SCAN", "program": "The DFT code and BoltzTraP2 26.3.1", "known_error": "In our tests on 28 metals, its plasma frequencies missed the measured ones by 13% in the median and were mostly too high, most of all in the magnets Fe and FeSn, at 1.7 and 2.6 times the measured."}, "notes": ["BoltzTraP2 interpolated the bands from 1087 irreducible k-points. The sums over the Fermi surface are at 300 K, without spin–orbit coupling. The plasma frequency is Drude's, unscreened. All electrons are taken to have one mean free path λ, which isn't calculated. Correlations that make electrons heavier are left out."], "structure": {"cell": {"a": 7.386}, "sites": [["W", "2a", 0, 0, 0], ["Pd", "24g", 0, 0.1835, 0.3071]], "relaxed_in": "r²SCAN", "starting_structure": "a calculated one from the Open Quantum Materials Database"}, "values": {"plasma_frequency_eV": 2.13, "rms_fermi_velocity_1e5_m_per_s": 1.95, "resistivity_times_mean_free_path_1e-16_ohm_m2": 25.5}, "ground_state": {"method": "r²SCAN", "program": "dft", "energy_above_hull_meV_per_atom": 69, "magnetic_order": "none"}, "notes_on_the_results": {"notes": ["On their own k-mesh, these sums have 0.71 states per eV and atom at the Fermi level."]}, "run_times": {"this_property": ["r²SCAN single point with band energies (13 atoms, 6×6×6 k-mesh, bands at 35 k-points): 24 s on 4 vCPUs (Intel Xeon).", "r²SCAN single point with band energies, 9 runs (13 atoms, 6×6×6 k-mesh): from 10 s (bands at 76 k-points) to 52 s (bands at 320 k-points) on 16 vCPUs (Intel Xeon), summing to 4.7 min.", "BoltzTraP2, band interpolation and Boltzmann transport, 5 runs (13 atoms, 11 bands): from 5 s (35 irreducible k-points) to 14 s (1,087 irreducible k-points) on 4 vCPUs (Intel Xeon), summing to 35 s.", "Together these used 79 vCPU-minutes."]}}